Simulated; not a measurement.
{"formula": "BeCdSi2P4", "space_group": "I-4", "property": "Seebeck coefficient against doping and temperature", "of": {"carriers": "electrons"}, "method": {"name": "Boltzmann equation at a constant relaxation time, on HSE06's bands with spin–orbit coupling, as our own script fitted them to its levels and r²SCAN's", "program": "The DFT code and BoltzTraP2 26.3.1", "known_error": "In our only tests with gaps over 1 eV in r²SCAN, on three oxides and TiCoSb, whose gaps reach 2.2 eV, it fell short of all 14 measured coefficients, typically by a third."}, "notes": ["BoltzTraP2 interpolated the bands from 436 k-points that symmetry leaves distinct, and misses further points near the edges by about 1 meV.", "Each mass is that of one parabolic band with as many electrons and the same conductivity or Seebeck coefficient.", "The values without an axis are for grains of all orientations side by side.", "While one sign of carrier conducts, the coefficient depends on how the relaxation time changes with energy, and not on its length. The second set of values has scattering in proportion to the density of states, which in doped crystals missed measurements by more, nearly always falling short, and sometimes had the wrong sign.", "The highest power factor is sought among the dopings of 10¹⁷ to 10²¹ per cm³ that give the coefficient the carriers' own sign, and leave the Fermi level within 0.5 eV of the gap.", "Doping only moves the Fermi level in the static crystal's bands, which is crude at 10²¹ per cm³. Phonon drag and polarons are left out, and whether the crystal can be so doped or so heated isn't calculated.", "The remaining notes are on the crystal's structure and ground state.", "The gap in r²SCAN is typically 20 to 30% too narrow, by our tests."], "values": {"net_doping_per_cm3": [1e+18, 1e+19, 1e+20, 1e+21], "seebeck_coefficient_microvolt_per_K": {"300 K": [-518, -322, -142, -43], "600 K": [-610, -412, -222, -81], "900 K": [-668, -470, -277, -115]}, "seebeck_coefficient_with_scattering_by_density_of_states_microvolt_per_K": {"300 K": [-457, -266, -110, -20], "600 K": [-558, -362, -175, -42], "900 K": [-611, -414, -221, -65]}, "seebeck_coefficient_by_axis_microvolt_per_K": {"a": {"300 K": [-519, -323, -142, -46], "600 K": [-613, -416, -226, -87], "900 K": [-674, -477, -283, -123]}, "c": {"300 K": [-517, -322, -141, -35], "600 K": [-604, -407, -215, -68], "900 K": [-656, -458, -264, -98]}}, "conductivity_over_relaxation_time_1e18_per_ohm_m_s": {"300 K": [0.066, 0.65, 6.0, 50], "600 K": [0.058, 0.58, 5.6, 49], "900 K": [0.054, 0.54, 5.3, 48]}, "conductivity_over_relaxation_time_by_axis_1e18_per_ohm_m_s": {"a": {"300 K": [0.062, 0.61, 5.7, 51], "600 K": [0.055, 0.55, 5.4, 50], "900 K": [0.053, 0.53, 5.2, 50]}, "c": {"300 K": [0.073, 0.72, 6.7, 50], "600 K": [0.063, 0.63, 6.1, 48], "900 K": [0.057, 0.57, 5.5, 45]}}, "fermi_level_above_the_conduction_band_bottom_eV": {"300 K": [-0.09, -0.03, 0.05, 0.27], "600 K": [-0.24, -0.12, 0.02, 0.26], "900 K": [-0.41, -0.23, -0.04, 0.24]}, "conductivity_mass_in_electron_masses": {"300 K": [0.43, 0.43, 0.47, 0.56], "600 K": [0.48, 0.49, 0.5, 0.57], "900 K": [0.52, 0.52, 0.53, 0.59]}, "seebeck_mass_in_electron_masses": {"300 K": [1.2, 1.2, 1.2, 1.4], "600 K": [1.2, 1.2, 1.2, 1.4], "900 K": [1.3, 1.3, 1.3, 1.4]}, "highest_power_factor_over_relaxation_time_1e10_W_per_m_K2_s": {"300 K": 12, "600 K": 34, "900 K": 64}, "doping_at_that_power_factor_per_cm3": {"300 K": 9e+19, "600 K": 5e+20, "900 K": 9e+20}, "seebeck_coefficient_at_that_power_factor_microvolt_per_K": {"300 K": -152, "600 K": -110, "900 K": -122}, "gap_of_these_bands_eV": 2.02}, "structure": {"cell": {"a": 5.376, "c": 10.466}, "sites": [["Be", "2a", 0, 0, 0], ["Cd", "2c", 0, 0.5, 0.25], ["Si", "2b", 0, 0, 0.5], ["Si", "2d", 0, 0.5, 0.75], ["P", "8g", 0.2257, 0.2668, 0.8856]], "relaxed_in": "r²SCAN", "starting_structure": "a calculated one from the Open Quantum Materials Database"}, "ground_state": {"method": "r²SCAN", "program": "dft", "energy_above_hull_meV_per_atom": 48, "magnetic_order": "none"}, "notes_on_the_results": {"notes": ["The bands are r²SCAN's, corrected by a fit to HSE06's own levels at 56 k-points. Near the edges the fit misses a point that is left out of it by about 2 meV, on average.", "The bands have a gap of 2.02 eV, against a gap of 1.60 eV in r²SCAN with spin–orbit coupling.", "Within 0.3 eV of their bottom, the conduction bands have minima at a point near k = (0.14, 0, 1) (4 valleys), at Γ (one valley, 0.02 eV higher), at the zone-boundary point k = (0, 0, 1) (one valley, 0.17 eV higher) and at the zone-boundary point k = (0, 0, 1) (one valley, 0.19 eV higher). Here k is in the reciprocal axes of the conventional cell. Valleys with a barrier of under 15 meV between them count as one."]}, "run_times": {"this_property": ["r²SCAN+SOC single point with band energies, 4 runs (8 atoms, 75 k-points): from 8 s (bands at 39 k-points) to 22 s (bands at 173 k-points) on 16 vCPUs (AMD EPYC), summing to 63 s.", "r²SCAN+SOC single point with band energies (8 atoms, 75 k-points, bands at 8 k-points): 14 s on 4 vCPUs (AMD EPYC).", "Gaussian-process model of a hybrid's correction to the bands, 3 runs: 2 to 4 s each on 4 vCPUs, summing to 9 s.", "HSE06+SOC single point with band energies, 2 runs (8 atoms, 32 k-points, light settings): 56 s (bands at 20 k-points) and 80 s (bands at 28 k-points) on 16 vCPUs (AMD EPYC).", "BoltzTraP2, band interpolation and Boltzmann transport (8 atoms, 14 bands, 436 irreducible k-points): 8 s on 4 vCPUs (AMD EPYC).", "BoltzTraP2, band interpolation and search for valleys (8 atoms, 14 bands, 436 irreducible k-points): 6 s on 4 vCPUs (AMD EPYC).", "Together these used 56 vCPU-minutes."]}}